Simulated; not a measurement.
{"formula": "Ag2TeS3", "space_group": "Cc", "property": "Seebeck coefficient against doping and temperature", "of": {"carriers": "holes"}, "method": {"name": "Boltzmann equation at a constant relaxation time, on HSE06's bands with spin–orbit coupling, as our own script fitted them to its levels and r²SCAN's", "program": "The DFT code and BoltzTraP2 26.3.1"}, "notes": ["BoltzTraP2 interpolated the bands from 423 k-points that symmetry leaves distinct, and misses further points near the edges by about 1 meV.", "Each mass is that of one parabolic band with as many holes and the same conductivity or Seebeck coefficient.", "The values without an axis are for grains of all orientations side by side. In so low a symmetry the axes are the conductivity's principal ones, which are found anew at each doping and temperature.", "While one sign of carrier conducts, the coefficient depends on how the relaxation time changes with energy, and not on its length. The second set of values has scattering in proportion to the density of states, which in doped crystals missed measurements by more, nearly always falling short, and sometimes had the wrong sign.", "Doping only moves the Fermi level in the static crystal's bands, which is crude at 10²¹ per cm³. Phonon drag and polarons are left out, and whether the crystal can be so doped or so heated isn't calculated.", "The remaining notes are on the crystal's structure and ground state.", "r²SCAN puts Cu's and Ag's filled d levels too high, so such a compound's gap is typically 0.6 to 1.1 eV too narrow, and can close."], "caution": "Some of these results are doubtful; see the notes after them.", "structure": {"cell": {"a": 6.832, "b": 11.562, "c": 7.987, "beta": 115.79}, "sites": [["Ag", "4a", 0, 0.0499, 0], ["Ag", "4a", 0.004, 0.2808, 0.455], ["Te", "4a", 0.0149, 0.3954, 0.9857], ["S", "4a", 0.2308, 0.2287, 0.1007], ["S", "4a", 0.2598, 0.4601, 0.6801], ["S", "4a", 0.281, 0.128, 0.6375]], "relaxed_in": "r²SCAN", "starting_structure": "a measured one from the Crystallography Open Database"}, "values": {"net_doping_per_cm3": [1e+18, 1e+19, 1e+20, 1e+21], "seebeck_coefficient_microvolt_per_K": {"300 K": [609, 411, 222, 86], "600 K": [715, 517, 322, 146], "900 K": [774, 575, 378, 192]}, "seebeck_coefficient_with_scattering_by_density_of_states_microvolt_per_K": {"300 K": [540, 342, 155, 22], "600 K": [639, 441, 246, 80], "900 K": [704, 506, 309, 131]}, "seebeck_coefficient_by_axis_microvolt_per_K": {"best conducting": {"300 K": [612, 415, 228, 102], "600 K": [730, 532, 337, 160], "900 K": [782, 584, 387, 196]}, "second": {"300 K": [593, 395, 202, 42], "600 K": [680, 482, 286, 113], "900 K": [753, 554, 358, 183]}, "third": {"300 K": [653, 457, 272, 112], "600 K": [745, 547, 349, 156], "900 K": [783, 585, 387, 191]}}, "conductivity_over_relaxation_time_1e18_per_ohm_m_s": {"300 K": [0.018, 0.18, 1.7, 12], "600 K": [0.013, 0.13, 1.2, 10], "900 K": [0.0098, 0.098, 0.96, 8.5]}, "conductivity_over_relaxation_time_by_axis_1e18_per_ohm_m_s": {"best conducting": {"300 K": [0.024, 0.24, 2.2, 18], "600 K": [0.018, 0.18, 1.8, 16], "900 K": [0.015, 0.15, 1.5, 14]}, "second": {"300 K": [0.023, 0.23, 2.2, 11], "600 K": [0.013, 0.13, 1.2, 8.3], "900 K": [0.0089, 0.088, 0.86, 6.9]}, "third": {"300 K": [0.0064, 0.064, 0.65, 7.4], "600 K": [0.0064, 0.064, 0.64, 6.1], "900 K": [0.0055, 0.055, 0.54, 5.0]}}, "fermi_level_below_the_valence_band_top_eV": {"300 K": [-0.12, -0.06, 0.01, 0.11], "600 K": [-0.31, -0.19, -0.07, 0.08], "900 K": [-0.52, -0.34, -0.16, 0.04]}, "conductivity_mass_in_electron_masses": {"300 K": [1.6, 1.6, 1.7, 2.3], "600 K": [2.2, 2.2, 2.3, 2.8], "900 K": [2.9, 2.9, 2.9, 3.3]}, "seebeck_mass_in_electron_masses": {"300 K": [2.4, 2.5, 2.5, 3.0], "600 K": [2.8, 2.8, 2.8, 2.9], "900 K": [2.9, 2.9, 2.9, 3.0]}, "highest_power_factor_over_relaxation_time_1e10_W_per_m_K2_s": {"300 K": 10, "600 K": 22, "900 K": 31}, "doping_at_that_power_factor_per_cm3": {"300 K": 4e+20, "600 K": 8e+20, "900 K": 1e+21}, "seebeck_coefficient_at_that_power_factor_microvolt_per_K": {"300 K": 125, "600 K": 164, "900 K": 192}, "gap_of_these_bands_eV": 2.2}, "ground_state": {"method": "r²SCAN", "program": "dft", "energy_above_hull_meV_per_atom": 0, "magnetic_order": "none"}, "notes_on_the_results": {"notes": ["The bands are r²SCAN's, corrected by a fit to HSE06's own levels at 39 k-points. Near the edges the fit misses a point that is left out of it by about 6 meV, on average.", "The bands have a gap of 2.20 eV, against a gap of 1.53 eV in r²SCAN with spin–orbit coupling.", "Within 0.3 eV of their top, the valence bands have maxima at a point near k = (0.07, 0.01, −0.28) (2 valleys), at a point near k = (0.1, 0.99, −0.27) (2 valleys, 0.07 eV lower), at Γ (one valley, with one spin, 0.21 eV lower), at a point near k = (0.68, 0.01, −0.57) (2 valleys, with one spin, 0.27 eV lower) and further off at other points. Here k is in the reciprocal axes of the conventional cell. Valleys with a barrier of under 15 meV between them count as one. Where the coupling parts the spins, a valley that is named for a point may lie beside it.", "The highest power factor is sought among the dopings of 10¹⁷ to 10²¹ per cm³ that give the coefficient the carriers' own sign, and leave the Fermi level within 0.5 eV of the gap. At 900 K it is still rising at one of those limits."], "on_the_method": {"known_error": "In our only tests with gaps over 1 eV in r²SCAN, on three oxides and TiCoSb, whose gaps reach 2.2 eV, it fell short of all 14 measured coefficients, typically by a third."}}, "run_times": {"this_property": ["r²SCAN+SOC single point with band energies, 8 runs (12 atoms, 36 k-points): from 21 s (bands at 9 k-points) to 76 s (bands at 101 k-points) on 16 vCPUs (AMD EPYC), summing to 6.8 min.", "Gaussian-process model of a hybrid's correction to the bands, 3 runs: 2 to 6 s each on 4 vCPUs (AMD EPYC), summing to 11 s.", "HSE06+SOC single point with band energies, 3 runs (12 atoms, 20 k-points, light settings): from 2.9 min (bands at 12 k-points) to 4.5 min (bands at 9 k-points) on 32 vCPUs, summing to 10 min.", "BoltzTraP2, band interpolation and Boltzmann transport (12 atoms, 22 bands, 423 irreducible k-points): 8 s on 4 vCPUs (AMD EPYC).", "BoltzTraP2, band interpolation and search for valleys (12 atoms, 22 bands, 423 irreducible k-points): 6 s on 4 vCPUs (AMD EPYC).", "Together these used 7.3 vCPU-hours."]}}